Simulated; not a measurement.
{"formula": "Mg2NiO3", "space_group": "C2/m", "property": "surface energy and band edges", "of": {"face": "(1 0 -1)", "termination": "Mg2NiO3, with Mg2NiO3 at 2.10 Å beneath it as cut"}, "method": {"name": "r²SCAN+U (U = 2.4 eV on Ni) on a slab, with HSE06 for the band edges that are marked so", "program": "dft", "known_error": "Magnets with a gap are untested, and on ten faces of other crystals ionisation energies were on average 0.8 eV too low in r²SCAN and 0.4 eV off in HSE06, and up to 1.7 and 1.1 too low. No slab in those tests had a U."}, "notes": ["The slab was started in the crystal's magnetic order, and no other was tried at the face.", "The band edges are the crystal's own, and leave out the face's states in the gap.", "The moments are sizes, for each element's outermost atoms, however deep those lie. Each is within a sphere whose radius is about 0.4 of its atom's shortest bond, so a change in that bond at the face changes the value by that alone.", "The cut breaks 15.2 Mg–O (2.09 to 2.10 Å) and 7.6 Ni–O (2.11 Å) bonds per nm², for the two new faces together.", "With a U, the d or f electrons at a face may have several states, and no other was sought.", "The slab is bare and stoichiometric. A learned potential (PET-OMat) chose its cut and starting positions, from which r²SCAN+U relaxed it, with its middle held. A reconstruction may have been missed.", "The remaining notes are on the crystal's structure and ground state.", "In our tests on oxides of divalent Mn or Ni, the gap in r²SCAN with a U was mostly too narrow, by up to 1.8 eV.", "r²SCAN+U can choose the wrong magnetic order, or give one to a crystal that really has none."], "structure": {"cell": {"a": 5.144, "b": 8.91, "c": 5.127, "beta": 109.53}, "sites": [["Mg", "2a", 0, 0, 0], ["Mg", "2d", 0, 0.5, 0.5], ["Mg", "4g", 0, 0.3317, 0], ["Ni", "4h", 0, 0.1664, 0.5], ["O", "4i", 0.2524, 0, 0.7525], ["O", "8j", 0.25, 0.3341, 0.7524]], "relaxed_in": "r²SCAN+U (U = 2.4 eV on Ni)", "starting_structure": "a calculated one from the Alexandria database", "slab": {"atoms": 192, "thickness_A": 16.8, "surface_cell": {"a": 8.91, "b": 11.85, "gamma": 90.0}}}, "values": {"surface_energy_J_per_m2": 1.11, "ionisation_energy_eV": 5.13, "electron_affinity_eV": 1.02, "ionisation_energy_hse06_eV": 5.74, "electron_affinity_hse06_eV": 0.38, "gap_at_face_eV": 3.19, "filled_surface_states_above_valence_top_eV": 0.18, "empty_surface_states_below_conduction_bottom_eV": 0.73, "tensile_surface_stress_averaged_over_directions_N_per_m": 3.5, "outer_atoms_move_out_from_slab_middle_A": {"O": 0.02, "Mg": -0.02, "Ni": -0.04}, "moment_within_spheres_of_topmost_atoms_μB": {"Ni": 1.68}, "their_moment_within_spheres_in_the_crystal_μB": {"Ni": 1.69}}, "ground_state": {"method": "r²SCAN+U", "program": "dft", "energy_above_hull_meV_per_atom": 7, "magnetic_order": "antiferromagnetic"}, "run_times": {"this_property": ["The learned potential PET-OMat, first guess at the structure, which DFT may not use (24 atoms): 13 s on 4 vCPUs (Intel Xeon).", "The learned potential PET-OMat, screening and relaxations of candidate slabs, 5 runs: from 9 s (at most 96 atoms) to 2.1 min (at most 96 atoms, 7 faces) on 16 vCPUs (Intel Xeon), summing to 5.1 min.", "r²SCAN+U relaxation in a fixed cell, 6 runs (spin-polarised, cell with vacuum): from 39 s (120 atoms, 4 k-points, 4 steps) to 3.9 min (192 atoms, 4 k-points, 3 steps) on 16 vCPUs, summing to 13 min.", "r²SCAN+U single point, 12 runs (spin-polarised): from 11 s (24 atoms, 72 k-points) to 3.7 min (144 atoms, 8 k-points, cell with vacuum) on 16 vCPUs, summing to 17 min.", "r²SCAN+U single point with band energies, 3 runs (spin-polarised, cell with vacuum): from 7.5 min (192 atoms, 6 k-points, bands at 14 k-points) to 9.4 min (144 atoms, 8 k-points, bands at 22 k-points) on 16 vCPUs (Intel Xeon), summing to 25 min.", "r²SCAN+U single point with band energies, 2 runs (24 atoms, bands at 1 k-point, spin-polarised): 8 s (30 k-points) and 12 s (32 k-points) on 4 vCPUs (AMD EPYC).", "HSE06 single point with band energies (24 atoms, 30 k-points, bands at 8 k-points, spin-polarised): 1.7 min on 16 vCPUs (Intel Xeon).", "HSE06 single point, 3 runs (spin-polarised, cell with vacuum): from 5.8 min (120 atoms, 2 k-points) to 19 min (120 atoms, 4 k-points) on 16 vCPUs (Intel Xeon), summing to 36 min.", "Together these used 26 vCPU-hours.", "These runs were for 3 cuts of its faces together."]}}